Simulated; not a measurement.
{"formula": "SiC", "space_group": "F-43m", "property": "a dopant's or impurity's charge states, levels and formation energy", "of": {"defect": "interstitial H"}, "series": ["Guests between the atoms in SiC (F-43m)", "H between the atoms in different crystals"], "results": {"r²SCAN": {"method": {"name": "r²SCAN supercell at one k-point, searched from several starting structures in PBEsol, corrected for its size, and set against HSE06's band edges, with the energies of the states that are stable or nearly so from a larger supercell of 144 atoms", "program": "VASP 6.6.1 for the supercells and the alignment of the band edges, and our DFT code for the host's permittivities, gap in HSE06 and competing phases, with our own scripts for the search, the relaxations and the size correction", "known_error": "As it's run here, 10 levels of interstitial hydrogen were 0.07 eV from measured ones on average, or 25% of their mean depth, and mostly too deep. The tests of the method as it's run here weren't blind: the calculation, and our rules for which values count, were refined after results on those cases had been seen, though nothing was fitted to them. With earlier builds and no larger supercell, a blind test passed our mark on hydrogen in eight semiconductors, whose depths were 0.07 eV from measured ones on average (17% of the mean depth). Formation energies were checked only for 8 interstitial 3d metals in Si, and were 0.43 eV (16%) from measured ones on average, and mostly too low.", "formation_energies": "They are VASP's, all lowered by 0.02 eV, which is our DFT code's difference from it on single points at a charge of +1, each with its own elements. That is because VASP's PAW files here are lighter."}, "values": {"host_band_gap_in_HSE06_eV": 2.23, "stable_charges": [1, -1], "transition_levels": [{"charges": "+1/-1", "above_valence_band_eV": 1.8, "below_conduction_band_eV": 0.43}], "formation_energy_with_fermi_level_at_valence_band_top_eV": {"+1": 1.28, "-1": 4.87}, "formation_energy_with_fermi_level_in_mid_gap_eV": 2.39, "growth_for_these_energies": {"favours_the_defect": "most", "chemical_potentials_from_elements_at_0_K_eV": {"H": -0.71}, "in_equilibrium_with": ["H₂ gas at 1000 K and 1 bar"]}}, "bader_charges": {"method": "Bader's partition of r²SCAN's density in our DFT code, on VASP's structures and spins, in units of e. They are usually much smaller than formal charges.", "by_the_cell's_charge": {"+1": {"guest": 0.16, "nearest_neighbours": [{"element": "C", "count": 1, "mean_charge": -2.41, "in_the_perfect_crystal": -2.89}]}, "−1": {"guest": -0.73, "nearest_neighbours": [{"element": "Si", "count": 4, "mean_charge": 2.88, "in_the_perfect_crystal": 2.89}]}}}, "second_code": {"method": "Our DFT code repeated the stable states in r²SCAN as single points on VASP's structures and spins, with its own PAW files and its own energies of the elements. It then searched each for a lower electronic state, with the spin free and the atoms held. The structures, the band edges, any change in a larger supercell and any hydrogen-like estimate are taken from the first calculation, so those aren't checked.", "levels_above_valence_band": {"(+1/−1)": {"VASP_eV": 1.8, "dft_eV": 1.8, "difference_as_percent_of_the_gap": 0.2}}, "formation_energy_from_the_elements_in_mid_gap": {"VASP_eV": 1.7, "dft_eV": 1.68, "difference_as_percent": -1.1}, "search_by_charge": {"+1": "It found no state more than 0.05 eV lower.", "−1": "It found no state more than 0.05 eV lower."}}}, "HSE06": {"method": {"name": "HSE06 supercell at one k-point, with the atoms relaxed from where r²SCAN left them after a search in PBEsol, and corrected for its size, with r²SCAN's changes of energy in a larger supercell of 144 atoms", "program": "Our DFT code, after the semilocal runs in VASP 6.6.1, with our own scripts for the search, the relaxations and the size correction", "known_error": "As it's run here, 10 levels of interstitial hydrogen were 0.06 eV from measured ones on average, or 23% of their mean depth. The tests of the method as it's run here weren't blind: the calculation, and our rules for which values count, were refined after results on those cases had been seen, though nothing was fitted to them. With an earlier build of VASP, no larger supercell and the atoms held, a blind test passed our mark on hydrogen in eight semiconductors, whose depths were 0.09 eV from measured ones on average (20% of the mean depth)."}, "values": {"host_band_gap_eV": 2.23, "stable_charges": [1, -1], "transition_levels": [{"charges": "+1/-1", "above_valence_band_eV": 1.75, "below_conduction_band_eV": 0.47}]}}, "DD-RSH-CAM": {"method": {"name": "DD-RSH-CAM supercell at one k-point, with the atoms relaxed from where r²SCAN left them after a search in PBEsol, and corrected for its size, with r²SCAN's changes of energy in a larger supercell of 144 atoms", "program": "Our DFT code, after the semilocal runs in VASP 6.6.1, with our own scripts for the search, the relaxations and the size correction", "known_error": "As it's run here, 10 levels of interstitial hydrogen were 0.18 eV from measured ones on average, or 67% of their mean depth, and mostly too deep. We count that as a miss. The tests of the method as it's run here weren't blind: the calculation, and our rules for which values count, were refined after results on those cases had been seen, though nothing was fitted to them. With an earlier build of VASP, no larger supercell and the atoms held, a blind test passed our mark on hydrogen in eight semiconductors, whose depths were 0.13 eV from measured ones on average (29% of the mean depth)."}, "values": {"host_band_gap_eV": 2.44, "stable_charges": [1, -1], "transition_levels": [{"charges": "+1/-1", "above_valence_band_eV": 1.88, "below_conduction_band_eV": 0.56}]}}}, "agreement": "The functionals r²SCAN, HSE06 and DD-RSH-CAM agree that this defect can turn positive (a donor level) or negative (an acceptor level), and that it is stable at a charge of +1 and −1. A level counts here however deep it is, and needn't dope the crystal. The one level that can be compared is (+1/−1): r²SCAN, HSE06 and DD-RSH-CAM put it 81%, 78% and 77% of the way up their gaps, and differ by 4% of the gap. These results aren't independent: the hybrids start from r²SCAN's structures and spins, or from each other's, and try no other charge, and r²SCAN takes HSE06's band edges.", "formation_energy_from_the_elements_in_mid_gap": {"about": "The guest comes from its element at 0 K, and any atom that it replaces returns to its own, so no compound limits their chemical potentials. The Fermi level is in the middle of HSE06's gap, and each method has its own lowest charge there. The elements have r²SCAN's structures and magnetic orders in each method, but for weak moments and moves worth under 0.05 eV, and any change that r²SCAN found in a larger supercell is added in each. Unless it's noted otherwise, the r²SCAN and rev-vdW-DF2 values are VASP's, shifted by our DFT code's difference from it on single points in r²SCAN. The HSE06 value comes from the same code and supercells as its levels, with no dispersion forces. The rev-vdW-DF2 value comes from single points in VASP on r²SCAN's structures and spins, at each charge within 0.5 eV of the lowest in r²SCAN. HSE06's and rev-vdW-DF2's formation energies haven't been checked against measurements.", "r²SCAN": {"program": "VASP, shifted towards our DFT code", "charge": 1, "energy_eV": 1.68}, "HSE06": {"program": "our DFT code", "charge": 1, "energy_eV": 1.7, "by_charge_with_fermi_level_at_valence_band_top_eV": {"+1": 0.59, "−1": 4.09}}, "rev-vdW-DF2": {"program": "VASP, shifted towards our DFT code", "charge": 1, "energy_eV": 1.7}, "agreement": {"on_the_sign": "they agree", "spread_eV": 0.02, "spread_as_percent_of_the_mean_size": 1}}, "explaining_quantities": {"about": "These are for the first supercell, and the charges that came out stable, except those whose energy is only an estimate. Each functional relaxes from the last one's structure, and stops once it's predicted to gain under 8 meV more (16 in r²SCAN, after its first step), so distances may be a few hundredths of an Å off its own minimum, or still the last one's. One k-point can split bonds that should be equal, by as much as 6% for a soft centre in a narrow gap, and so a splitting of that size doesn't show a real distortion. A guest's move off its site may be false too. Orbitals are Kohn–Sham ones at the supercell's one k-point, which misses the band edges, and count from that functional's own valence-band top with no correction for the cell's charge, so they aren't transition levels. The nearest atoms needn't all be bonded.", "host_band_edges_on_r²SCAN's_structure_with_the_mean_potentials_aligned": {"r²SCAN": {"valence_band_top_eV": 0.0, "conduction_band_bottom_eV": 1.72}, "HSE06": {"valence_band_top_eV": -0.49, "conduction_band_bottom_eV": 1.74}}, "host_static_permittivity_in_r²SCAN_principal_values": [9.9, 9.9, 9.9], "r²SCAN": {"moments_and_shares": "within VASP's atomic spheres", "by_charge": {"+1": {"nearest_atoms_Å": {"C": [1.11], "Si": [1.91, 1.98, 1.99]}, "largest_move_of_a_host_atom_Å": 0.12, "the_cell's_moment_μB": 0, "highest_filled_orbital": {"eV": -0.2, "percent_on_the_guest": 0}, "lowest_empty_orbital": {"eV": 2.34, "percent_on_the_guest": 0}}, "-1": {"nearest_atoms_Å": {"Si": [1.8, 1.81, 1.81, 1.81], "C": [2.23, 2.23, 2.23, 2.23, 2.23, 2.24]}, "largest_move_of_a_host_atom_Å": 0.08, "the_cell's_moment_μB": 0, "highest_filled_orbital": {"eV": 0.2, "percent_on_the_guest": 29}, "lowest_empty_orbital": {"eV": 2.54, "percent_on_the_guest": 0}}}}, "HSE06": {"moments_and_shares": "Hirshfeld's and Voronoi's, in our DFT code", "by_charge": {"+1": {"nearest_atoms_Å": {"C": [1.11], "Si": [1.92, 1.99, 2.0]}, "largest_move_of_a_host_atom_Å": 0.12, "the_cell's_moment_μB": 0, "highest_filled_orbital": {"eV": -0.21, "percent_on_the_guest": 0}, "lowest_empty_orbital": {"eV": 2.88, "percent_on_the_guest": 1}}, "-1": {"nearest_atoms_Å": {"Si": [1.82, 1.82, 1.82, 1.82], "C": [2.23, 2.23, 2.23, 2.23, 2.23, 2.23]}, "largest_move_of_a_host_atom_Å": 0.07, "the_cell's_moment_μB": 0, "highest_filled_orbital": {"eV": 0.35, "percent_on_the_guest": 27}, "lowest_empty_orbital": {"eV": 3.07, "percent_on_the_guest": 0}}}}, "DD-RSH-CAM": {"moments_and_shares": "Hirshfeld's and Voronoi's, in our DFT code", "by_charge": {"+1": {"nearest_atoms_Å": {"C": [1.11], "Si": [1.92, 1.99, 2.0]}, "largest_move_of_a_host_atom_Å": 0.12, "the_cell's_moment_μB": 0, "highest_filled_orbital": {"eV": -0.22, "percent_on_the_guest": 0}, "lowest_empty_orbital": {"eV": 3.11, "percent_on_the_guest": 1}}, "-1": {"nearest_atoms_Å": {"Si": [1.82, 1.82, 1.82, 1.82], "C": [2.23, 2.23, 2.23, 2.23, 2.23, 2.23]}, "largest_move_of_a_host_atom_Å": 0.07, "the_cell's_moment_μB": 0, "highest_filled_orbital": {"eV": 0.32, "percent_on_the_guest": 27}, "lowest_empty_orbital": {"eV": 3.31, "percent_on_the_guest": 0}}}}}, "structure": {"host": {"relaxed_in": "r²SCAN", "relaxed_by": "our DFT code", "cell": {"a": 4.357}, "sites": [["Si", "4a", 0, 0, 0], ["C", "4c", 0.25, 0.25, 0.25]], "starting_structure": "a measured one from the Crystallography Open Database"}, "defect_in_r²SCAN": {"supercell_vectors_Å": [[0.0, -4.357, 8.713], [8.713, 0.0, 4.357], [-4.357, 8.713, 0.0]], "the_16_nearest_atoms_from_the_guest_by_charge_Å": {"+1": [["C", -0.58, -0.68, -0.66], ["Si", -1.81, 0.43, 0.45], ["Si", 0.52, 0.43, -1.87], ["Si", 0.51, -1.88, 0.44], ["C", -0.63, 1.47, 1.48], ["C", 1.56, 1.47, -0.7], ["C", 1.56, -0.71, 1.48], ["Si", 0.47, 2.58, 0.4], ["Si", 0.47, 0.39, 2.59], ["Si", 2.66, 0.38, 0.39], ["Si", -1.73, -1.8, -1.79], ["C", -2.81, 1.49, -0.69], ["C", -2.81, -0.71, 1.5], ["C", -0.62, 1.49, -2.88], ["C", -0.62, -2.89, 1.5], ["C", 1.57, -0.71, -2.88]], "-1": [["Si", 1.04, -1.04, -1.04], ["Si", -1.05, 1.05, -1.04], ["Si", 1.04, 1.04, 1.05], ["Si", -1.05, -1.04, 1.05], ["C", 0.0, 0.0, -2.23], ["C", 0.0, 2.23, 0.0], ["C", 2.23, 0.0, 0.0], ["C", 0.0, 0.0, 2.23], ["C", -2.23, 0.0, 0.0], ["C", 0.0, -2.24, 0.0], ["Si", 1.09, 1.09, -3.27], ["Si", 3.28, -1.09, 1.09], ["Si", -3.28, -1.09, -1.08], ["Si", -1.09, 3.28, 1.09], ["Si", -1.09, -1.09, -3.28], ["Si", 1.08, -3.28, 1.09]]}}}, "notes": {"on all the methods": ["Charges from +1 to −1 were calculated, in a supercell of 72 atoms whose images lie 9.7 Å apart. There, at one mean-value k-point, away from Γ, VASP relaxed 30 defect structures with PBEsol, and then, with r²SCAN, the best at each charge that the defect held. A relaxation stops, often at its first step in the second functional, once it is predicted to gain under 4 meV more in the first or 8 meV in the second (16 after its first step), and that gain is counted. One that runs out of steps may have up to 50 meV left. The size correction (after Kumagai and Oba) uses a static permittivity of 9.9. Of the structures in PBEsol, 16 began from random places, at charges of +1 and −1, and seven of these came to no usable end. Where PBEsol left other forms near the best there, the lowest few were relaxed in r²SCAN too. Last, three in PBEsol began from the best structure of a nearby charge. That stage found no clearly lower state that is counted. Since the first supercell's size can decide between close structures, one more of them, at a charge of +1, was relaxed in r²SCAN in a larger one too. No clearly lower state came of that.", "Only the nearest neighbours are listed, so longer bonds may be left out.", "Every value leaves out spin–orbit coupling, which in r²SCAN hardly changes the host's gap.", "The host was relaxed with its symmetry kept. On a coarser k-mesh that both codes took, VASP's gap with the supercell's PAW files differs from our DFT code's in HSE06 by +0.004 eV (+0.2%), and in DD-RSH-CAM by +0.025 eV (+1.0%).", "DD-RSH-CAM's share of exact exchange comes from the electronic permittivity in r²SCAN, and wasn't made self-consistent. Fitted to the screening in the random-phase approximation on r²SCAN's bands, its inverse range is 1.45 Å⁻¹.", "The search can still miss a lower structure. In 91 settled defects of a random sample, twelve further random starting structures at each charge that they held lowered the least energy at some Fermi level by over 0.1 eV in 11, in r²SCAN's first supercell. The median of those falls was 0.4 eV (17% of the gap), and the largest 1.9 eV. Counting unstable charges too, 27 of 424 states fell by over 0.1 eV. This record's values include no such further random structures.", "To scale any error here, 0.1 eV is 4.5% of this crystal's gap in HSE06. The tests and other runs of ours that the methods' notes cite mostly used earlier builds of the programs."], "on r²SCAN": ["Aligned by the mean electrostatic potential, HSE06's valence-band top lies 0.49 eV below r²SCAN's, and its conduction-band bottom 0.01 eV above r²SCAN's, whose gap is 1.72 eV with the supercell's settings. Unless it is said below, a deep level stays put while those edges move, so its depth changes by that edge's shift.", "With r²SCAN, VASP also relaxed the states that are stable or nearly so in a larger supercell, of 144 atoms whose images lie 12.7 Å apart, and corrected them likewise. That changed their energies by −0.01 eV at +1, +0.01 eV at 0 and +0.04 eV at −1. The results include those changes, while the structures are the first cell's. Any other charge takes the change of the nearest one that was repeated. Counting from the valence-band top, the first cell alone gave (+1/−1) at 1.78 eV.", "The level (+1/−1) takes more than one electron at once (negative U), and there the charge 0 lies 0.39 eV higher by a hydrogen-like estimate.", "At a charge of +1, it has 1 C at 1.11 Å. At a charge of −1, it has 4 Si at 1.81 Å.", "H₂ is taken as no richer than at 1000 K and 1 bar, and all else is at 0 K.", "The chemical potentials rest on energies at 0 K in r²SCAN, by our DFT code, of the elements, the host and any competing phases, each relaxed within its symmetry and searched for lower magnetic states in small cells. Those phases were picked from lists of known and predicted crystals by earlier calculations and learned potentials' estimates, so one may have been missed. Unmeasured cells that seem to be only the host with a little of the guest weren't counted."], "on HSE06": ["Our DFT code then relaxed the perfect cell and three of the defect's structures in HSE06, on the same lattice. The perfect cell's atoms hardly moved. The valence-band top is the perfect cell's highest level, moved by HSE06's step from its k-point to the true top, and the gap of 2.2 eV is HSE06's by our DFT code.", "At each structure's end our DFT code searched for a lower electronic state, with the net spin free. The atoms were held in that search, so it can miss a state that is lower only once they have moved. For the states that count it found none more than 0.03 eV lower.", "With r²SCAN, VASP also relaxed the states that are stable or nearly so in a larger supercell, of 144 atoms whose images lie 12.7 Å apart, and corrected them likewise. That changed their energies by −0.01 eV at +1, +0.01 eV at 0 and +0.04 eV at −1. HSE06 wasn't run in that cell, and its energies at those charges are given the same changes. Any other charge takes the change of the nearest one that was repeated.", "As the Fermi level rises through the gap, the defect's charge goes from +1 to −1. (+1/−1) lies 1.75 eV above the valence-band top and 0.47 eV below the conduction-band bottom. It takes more than one electron at once (negative U), and there the charge 0 lies 0.43 eV higher by a hydrogen-like estimate.", "Counting from the valence-band top, the study from r²SCAN's energies, in the same gap, has (+1/−1) at 1.80 eV.", "At a charge of +1, it has 1 C at 1.11 Å. At a charge of −1, it has 4 Si at 1.82 Å.", "The defect's own relaxation in HSE06 gained 0.00 eV at +1, 0.00 eV at 0 and 0.00 eV at −1.", "From H₂ gas at 1000 K and 1 bar, whatever else that would form, H⁺ costs 1.30 eV with the Fermi level at the valence-band top."], "on DD-RSH-CAM": ["Our DFT code then relaxed the perfect cell and three of the defect's structures in DD-RSH-CAM, on the same lattice. The perfect cell's atoms hardly moved. The valence-band top is the perfect cell's highest level, moved by DD-RSH-CAM's step from its k-point to the true top, and the gap of 2.4 eV is DD-RSH-CAM's by our DFT code. DD-RSH-CAM's share of exact exchange falls from 100% at short range to 15% at long range, which is the inverse of the crystal's electronic permittivity, and is half way between at 0.3 Å.", "At each structure's end our DFT code searched for a lower electronic state, with the net spin free. The atoms were held in that search, so it can miss a state that is lower only once they have moved. For the states that count it found none more than 0.03 eV lower.", "With r²SCAN, VASP also relaxed the states that are stable or nearly so in a larger supercell, of 144 atoms whose images lie 12.7 Å apart, and corrected them likewise. That changed their energies by −0.01 eV at +1, +0.01 eV at 0 and +0.04 eV at −1. DD-RSH-CAM wasn't run in that cell, and its energies at those charges are given the same changes. Any other charge takes the change of the nearest one that was repeated.", "As the Fermi level rises through the gap, the defect's charge goes from +1 to −1. (+1/−1) lies 1.88 eV above the valence-band top and 0.56 eV below the conduction-band bottom. It takes more than one electron at once (negative U), and there the charge 0 lies 0.52 eV higher by a hydrogen-like estimate.", "Counting from the valence-band top, the study from r²SCAN's energies, in HSE06's gap of 2.2 eV, has (+1/−1) at 1.80 eV. That puts (+1/−1) 0.43 eV below HSE06's conduction-band bottom.", "At a charge of +1, it has 1 C at 1.11 Å. At a charge of −1, it has 4 Si at 1.82 Å.", "The defect's own relaxation in DD-RSH-CAM gained 0.00 eV at +1, 0.00 eV at 0 and 0.00 eV at −1.", "From H₂ gas at 1000 K and 1 bar, whatever else that would form, H⁺ costs 1.15 eV with the Fermi level at the valence-band top."]}, "run_times": ["HSE06 single point, with a search for lower states, in our DFT code (72 atoms): 14 s on one H200.", "HSE06 relaxation, with a search for lower states, in our DFT code (72 atoms): 11 s on one H100.", "HSE06 band edges of the host in our DFT code (2 atoms): 9 s on 16 vCPUs (AMD EPYC).", "HSE06 relaxation, with a search for lower states, in our DFT code, 3 runs (73 atoms): 17 to 23 s each on one H200.", "DD-RSH-CAM single point, with a search for lower states, in our DFT code (72 atoms): 29 s on one H100.", "DD-RSH-CAM relaxation, with a search for lower states, in our DFT code (72 atoms): 14 s on one H100.", "DD-RSH-CAM band edges of the host in our DFT code (2 atoms): 8 s on 16 vCPUs (AMD EPYC).", "DD-RSH-CAM relaxation, with a search for lower states, in our DFT code, 3 runs (73 atoms): 19 to 32 s each on one H200.", "HSE06 single point of a reference in our DFT code (2 atoms): 5 s on 8 vCPUs (AMD EPYC).", "DD-RSH-CAM single point of a reference in our DFT code (2 atoms): 4 s on 8 vCPUs (AMD EPYC).", "r²SCAN single point, with a search for lower states, in our DFT code, 3 runs (72 to 73 atoms): 20 to 25 s each on 8 vCPUs (AMD EPYC).", "r²SCAN single point of a reference in our DFT code (2 atoms): 4 s on 8 vCPUs (AMD EPYC)."]}